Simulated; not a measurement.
{"formula": "KTl3Br4", "space_group": "Cmmm", "property": "refractive index and optical absorption", "method": {"name": "r²SCAN+rVV10 by independent particles, moved to HSE06's gap, without excitons, local fields, phonons or spin–orbit coupling", "program": "dft", "known_error": "In our tests on 54 crystals with direct gaps over 1.2 eV, it missed the refractive index measured below the gap by 3% on average, while Abbe numbers were about a quarter too high, and absorption near the edge was often only half the measured."}, "notes": ["If p, d or f levels of Tl form a band edge, spin–orbit coupling mixes them, which can shrink the spread between polarisations.", "The onsets share the error of HSE06's gap. In our tests on ten halides of Tl or Pb, HSE06 without spin–orbit coupling missed the measured gap by 0.3 eV on average, either way.", "In our tests on five halides of Tl or Pb, HSE06's gap with the coupling was 0.4 to 1.0 eV narrower than the measured one.", "Coordinates of k are in the reciprocal axes of the conventional cell.", "The remaining notes are on the crystal's structure and ground state.", "Without spin–orbit coupling, the gap in r²SCAN+rVV10 of a halide of Tl or Pb is typically about 10% too narrow.", "With spin–orbit coupling a gap in r²SCAN+rVV10 is usually too narrow, so it needn't be nearer the real one than the gap without."], "caution": "Some of these results are doubtful; see the notes after them.", "values": {"refractive_index_at_long_wavelengths": 2.06, "electronic_permittivity": 4.23, "refractive_index_at_589_nm": 2.16, "refractive_index_at_589_nm_by_polarisation": {"along a": 2.16, "along b": 2.16, "along c": 2.15}, "birefringence_at_long_wavelengths": 0.005, "birefringence_at_589_nm": 0.006, "abbe_number": 14, "onset_of_direct_absorption_at_1_per_μm_eV": 3.03, "onset_above_band_gap_eV": 0.12, "onset_of_direct_absorption_at_10_per_μm_eV": 3.97, "direct_absorption_at_589_nm_per_μm": 0, "efficiency_of_an_ideal_solar_cell_0.5_μm_thick_by_direct_absorption_percent": 4.2}, "structure": {"cell": {"a": 9.35, "b": 13.176, "c": 4.644}, "sites": [["K", "2a", 0, 0, 0], ["Tl", "2b", 0.5, 0, 0], ["Tl", "4f", 0.25, 0.25, 0.5], ["Br", "4h", 0.2451, 0, 0.5], ["Br", "4i", 0, 0.2473, 0]], "relaxed_in": "r²SCAN+rVV10", "starting_structure": "a calculated one from the Alexandria database"}, "ground_state": {"method": "r²SCAN+rVV10", "program": "dft", "energy_above_hull_meV_per_atom": 26, "magnetic_order": "none"}, "notes_on_the_results": {"notes": ["Every transition is moved up by 0.41 eV, which makes the least direct gap 2.93 eV, as in HSE06. That is also its band gap, to within 0.02 eV.", "The transition across r²SCAN+rVV10's least direct gap, at the zone-boundary point k = (0, 1, 0.5), is allowed: its Kane energy 2|p|²/m is 1.39 eV, as a mean over polarisations (0.00 along a, 0.00 along b and 4.2 along c).", "Some polarisation reaches 1 per μm at 2.97 eV, and at 3.25 eV all of them do, a spread of 0.27 eV. By axis, it is first reached at 2.98 eV along a, 3.25 eV along b and 2.97 eV along c.", "Up to 10 eV, the mean ε₂, smoothed by 0.1 eV, has peaks of 8.5 at 5.6 eV and 3.0 at 8.9 eV.", "Sunlight (AM1.5G) offers 2.4 mA/cm² above the band gap of 2.91 eV, of which a film 500 nm thick on a mirror, with no reflection at its front, absorbs 1.8. With only the radiative loss of a perfect absorber with that gap, a film's efficiency would be 4.2%.", "Spin–orbit coupling, which is left out, narrows the least direct gap by 0.33 eV, and may move the onsets by as much. The Abbe number would be lower, with the edge so near to blue light. A solar cell's efficiency could be far from this one."]}, "run_times": {"this_property": ["HSE06 single point with band energies (8 atoms, 45 k-points, bands at 3 k-points): 12 s on 16 vCPUs (AMD EPYC).", "r²SCAN+rVV10 single point with independent-particle optics (8 atoms, 54 k-points, 87 bands, k·p interpolation between the k-points): 29 s on 4 vCPUs (AMD EPYC).", "r²SCAN+rVV10 single point with independent-particle optics (8 atoms, 54 k-points, 1 k-point for the optics, 20 empty bands): 15 s on 4 vCPUs (AMD EPYC).", "Together these used 6.1 vCPU-minutes."]}}